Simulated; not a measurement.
{"formula": "FeF3", "space_group": "P6/mmm", "property": "Bader charges", "method": {"name": "r²SCAN+U (U = 2.5 eV on Fe), with Bader's analysis of the density", "program": "our DFT code", "known_error": "In our tests on over 100 crystals, our DFT code's and VASP's mean charges of an element differed by 0.01 e in the median, and by about 0.3 e at most, in perchlorates, where our DFT code's match a calculation with all the electrons."}, "notes": ["A Bader charge is not an oxidation state: in a salt it's usually smaller, and in an alloy it also counts how the atoms share the space.", "Our own script averages the atoms' charges, and gives any maximum of the density on a bond between two like atoms of a non-metal or metalloid to those atoms.", "The remaining notes are on the crystal's structure and ground state.", "In our tests on five chlorides and bromides, the gap in r²SCAN with a U was up to 1.5 eV too narrow. We have tested no fluoride, whose gap may be several eV too narrow.", "r²SCAN+U can choose the wrong magnetic order, or give one to a crystal that really has none."], "caution": "The crystal's structure or ground state is in some doubt; see the notes after the results.", "values": {"mean_charges_e": {"Fe": 2.19, "F": -0.73}, "mean_basin_volumes_Å3": {"Fe": 7.2, "F": 15.0}}, "structure": {"cell": {"a": 7.472, "c": 3.858}, "sites": [["Fe", "3f", 0.5, 0, 0], ["F", "3g", 0.5, 0, 0.5], ["F", "6l", 0.2117, 0.4234, 0]], "relaxed_in": "r²SCAN+U (U = 2.5 eV on Fe)", "starting_structure": "a calculated one from the Open Quantum Materials Database"}, "ground_state": {"method": "r²SCAN+U", "program": "our DFT code", "energy_above_hull_meV_per_atom": 19, "magnetic_order": "antiferromagnetic"}, "notes_on_the_results": {"notes": ["The basins leave out 16% of the cell, where the density is under 0.001 electrons per bohr³.", "The remaining notes are on the crystal's structure and ground state.", "The crystal lies 19 meV per atom above another structure of this formula, a measured one (COD 1000476) in space group R-3c.", "A non-collinear magnetic order, of which none was calculated, is likely to be lower."]}, "run_times": {"this_property": ["Our DFT code, r²SCAN+U single point with Bader charges (24 atoms, 5×5×5 k-mesh, spin-polarised): 44 s on 16 vCPUs (Intel Xeon)."]}}